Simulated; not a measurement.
{"property": "migration barrier of a dopant or an impurity", "host": "Y3Al5O12", "host_structure": "garnet", "guest": "Co", "defect": "interstitial Co", "charge": 3, "unpaired_electrons": 4, "choice_of_charge": "A rough first look in r²SCAN tried the charges +3, +2, +1 and 0. This one was taken as the lowest of those over part of the gap. It needn't be the stable one at a given Fermi level.", "definition": "The highest point of the lowest path that was found on which the guest can travel without end in at least one direction, counted from the defect's lowest form (a form is a relaxed local minimum), at a fixed charge and spin. As for diffusion in equilibrium, the path needn't pass through that form, though a guest that starts there has to get out of it first. The guest may take a host atom's site while that atom stays beside it (within 3.3 Å for the lowest form, unless the path has a lower one, and about 4.7 Å on the way, or 0.3 Å more in the larger cell). It leaves out the energy to form the defect, and any trapping at others.", "method": "Plane-wave PAW DFT in our DFT code, on the host's r²SCAN lattice, with the supercell fixed and all atoms free. Forms were relaxed from many starts and joined by climbing-image elastic bands, in r²SCAN at 420 eV, in 80 sites with one mean-value k-point. The search then went on from its low forms and hops in 320 sites with the Γ point. In all it took 449 relaxations and 371 bands in r²SCAN. r²SCAN's barrier is from single points on the deciding structures, at 520 eV with one mean-value k-point. HSE06's adds to each of those the change from r²SCAN to HSE06 in the 80-site cell, where both relaxed the forms and the bands. HSE06 had no search of its own. The number of unpaired electrons was held, and a path on which it changes could be lower. A charged cell has a uniform background, and no correction, which would nearly cancel in a barrier. There is no zero-point, thermal, spin–orbit or added dispersion term.", "known_errors": "Against measured barriers of interstitials, r²SCAN missed 13 in covalent semiconductors, mostly silicon, by 0.11 eV on average (at worst 0.75 too low); 5 of H, Li and He in TiO₂, SnO₂ and In₂O₃ by 0.42 eV on average (at worst 1.15 too low); and 10 loosely measured ones, most in nitrides, by 0.43 eV on average (at worst 1.15 too low). HSE06 did about as well. None was of a halogen or in HfO₂, ZrO₂ or Al₂O₃, and a measured barrier can include trapping or be along a harder direction. The search can miss a lower form or path. A second one, with other random starts and twice the effort, moved 3 of 97 barriers by over 0.1 eV. VASP, on the same structures, came within 0.02 eV of 18 r²SCAN barriers of closed-shell defects in hosts with a gap, on average, and 0.11 at worst.", "migration_barrier_eV": {"r2SCAN": 0.99, "HSE06": 0.97}, "r2SCAN_barrier_is_for_travel": "in all three dimensions", "directions": {"about": "These are r²SCAN's as relaxed, and those by extent count from form A. Directions and planes are in the conventional cell, and stand for their equivalents, which together may span more dimensions than one path does. All but the lowest had a lighter search, and so are upper bounds.", "r2SCAN_barriers_by_extent_of_travel_eV": {"in all three dimensions": 0.99}}, "path": {"about": "Structures and energies here are r²SCAN's as relaxed, before the final single points, and energies count from form A. A letter stands for all of a form's copies by symmetry, and a hop may be taken either way. Up to five of the lowest forms are listed, with those on the path. Other atoms than those named may lie well off their sites.", "forms": {"A": {"r2SCAN_energy_eV": 0.0, "is": "Co between the sites, with a displaced Al atom 2.6 Å from it. Nearest to the guest are 1 O at 1.72 Å and 3 O at 1.97 to 2.01 Å."}, "B": {"r2SCAN_energy_eV": 0.33, "is": "Co between the sites. Nearest to the guest are 4 O at 1.72 to 2.02 Å."}, "C": {"r2SCAN_energy_eV": 0.43, "is": "Co 0.5 Å from a site of Al, with a displaced Al atom 2.5 Å from it. Nearest to the guest are 4 O at 1.73 to 2.03 Å."}, "D": {"r2SCAN_energy_eV": 0.45, "is": "Co between the sites, with a displaced Al atom 2.7 Å from it. Nearest to the guest are 2 O at 1.74 to 1.76 Å and 2 O at 1.99 Å."}, "E": {"r2SCAN_energy_eV": 0.49, "is": "Co between the sites. Nearest to the guest are 2 O at 1.76 to 1.88 Å and 3 O at 2.09 to 2.10 Å."}, "F": {"r2SCAN_energy_eV": 0.67, "is": "Co between the sites, with a displaced Al atom 2.8 Å from it. Nearest to the guest are 2 O at 1.76 to 1.79 Å and 2 O at 2.01 to 2.10 Å."}}, "hops": [{"hop": 1, "between": ["F", "A"], "largest_moves": "Al by 1.3 Å", "r2SCAN_energies_along_it_eV": [0.67, 0.99, 0.68, 0.21, 0.0], "is_the_highest": true}, {"hop": 2, "between": ["E", "F"], "largest_moves": "Al by 0.9 Å", "r2SCAN_energies_along_it_eV": [0.49, 0.67, 0.97, 0.8, 0.67]}, {"hop": 3, "between": ["E", "B"], "largest_moves": "Co by 1.1 Å", "r2SCAN_energies_along_it_eV": [0.49, 0.82, 0.59, 0.39, 0.33]}, {"hop": 4, "between": ["B", "A"], "largest_moves": "Co by 1.0 Å", "r2SCAN_energies_along_it_eV": [0.33, 0.41, 0.49, 0.28, 0.0]}, {"hop": 5, "between": ["A", "A"], "largest_moves": "Al by 1.2 Å, Al by 1.2 Å and Co by 1.0 Å", "r2SCAN_energies_along_it_eV": [0.0, 0.15, 0.66, 0.71, 0.48, 0.0]}], "a_sequence_of_hops_that_repeats": [1, 2, 3, 4, 1, 2, 3, 4, 5], "at_the_highest_saddle": "Nearest to the guest are 4 O at 1.74 to 2.04 Å."}, "other_spins_with_energies_over_this_lowest_form": [{"unpaired_electrons": 0, "is_a_closed_shell": true, "lowest_form_eV": {"r2SCAN": 0.22, "HSE06": 0.49}, "top_of_its_path_eV": {"r2SCAN": 1.77, "HSE06": 2.11}}, {"unpaired_electrons": 2, "lowest_form_eV": {"r2SCAN_in_the_smaller_cell": 0.29}, "top_of_its_path_eV": {"r2SCAN_in_the_smaller_cell": 0.96}}], "r2SCAN_as_relaxed_by_sites_in_the_supercell_eV": {"80": 0.94, "320": 0.99, "80, for the larger cell's form and saddle": 0.94}, "structures": {"about": "The cells are the host's r²SCAN ones. The atoms are those within 4.5 Å of the guest, in Å from it, as r²SCAN relaxed them. The saddle needn't lie beside the lowest form.", "space_group": "Ia-3d (230)", "conventional_cell_ang": [[12.009, 0.0, 0.0], [0.0, 12.009, 0.0], [0.0, 0.0, 12.009]], "supercell_ang": [[12.009, 12.009, 0.0], [12.009, -12.009, 0.0], [-12.009, 0.0, -12.009]], "lowest_form": ["Co 0.00 0.00 0.00", "O 1.71 0.11 0.16", "O -0.69 0.41 -1.80", "O -0.70 -1.74 -0.61", "O -0.56 1.83 0.59", "O 0.09 -0.22 2.26", "Al -1.25 0.90 1.99", "Al -0.01 -1.27 -2.27", "O -2.33 -0.27 1.23", "Al 2.01 -0.62 1.97", "Al -1.13 2.47 -1.17", "Y -2.75 -0.62 -1.13", "O 1.31 -2.37 1.52", "Y -1.15 -2.16 1.97", "O 1.69 -1.32 -2.35", "Y 2.06 2.50 0.39", "O 0.68 2.93 -1.45", "O -2.88 1.77 -0.79", "O 2.53 1.19 2.27", "Y 3.43 -0.63 -1.13", "O 3.14 1.79 -1.50", "Al -1.14 -3.67 -1.07", "Al 1.90 2.36 -2.62", "O 3.72 -0.98 1.31", "Al 1.90 -3.59 0.38", "O -1.74 2.07 3.12", "O 1.32 1.15 -3.76", "O -0.57 -2.99 -2.84", "O 0.69 -4.16 -0.80", "O -1.68 2.74 -2.92", "O -2.40 -0.97 -3.50", "O -1.68 -3.96 0.69", "O 1.26 3.59 2.23", "O -2.90 -3.01 -1.46", "O 0.05 -0.99 -4.32", "O 3.16 -3.02 -0.72", "O -1.46 4.17 -0.50", "Y -1.17 0.95 -4.21", "O 2.23 -1.19 3.71", "Y -1.11 3.92 1.89"], "highest_saddle": ["Co 0.00 0.00 0.00", "O -1.73 -0.09 0.15", "O 0.62 0.76 -1.62", "O 0.71 1.78 0.67", "O 0.51 -0.59 1.88", "O -0.15 -2.23 -0.20", "Al 1.19 -1.96 0.94", "O 2.26 -1.19 -0.24", "Al -0.38 2.54 -0.47", "Al -2.05 -1.93 -0.59", "Al 1.10 1.22 2.49", "Y 2.67 1.21 -0.62", "O -1.36 -1.47 -2.33", "Y 1.10 -1.94 -2.13", "Y -2.09 -0.36 2.53", "O -1.84 2.44 -1.31", "O -0.73 1.48 3.00", "O 2.85 0.83 1.82", "O -2.58 -2.23 1.22", "Y -3.51 1.13 -0.62", "O -1.32 3.55 1.01", "Al 1.04 1.18 -3.60", "O -3.21 1.52 1.81", "Al -1.96 2.61 2.39", "Al -1.96 -0.34 -3.56", "O -3.76 -1.26 -0.95", "O 1.70 -3.09 2.11", "O 1.61 -0.62 -3.89", "O -0.75 0.81 -4.14", "O 2.37 3.54 -0.94", "O 0.49 2.95 -3.21", "O 2.84 1.53 -2.97", "O -0.07 4.31 -0.91", "O 1.67 3.00 2.78", "O -1.32 -2.20 3.62", "O -3.21 0.77 -2.99", "O 1.42 0.55 4.20", "O -2.28 -3.67 -1.16", "Y 1.06 -1.85 3.95"]}, "warnings_in_any_run_including_those_set_aside": {"cutoff_below_recommended": "The cutoff of 420 eV is below the recommended 500 eV.", "changed_orbitals": "An atom's p, d or f electrons moved to other orbitals or atoms between two SCF runs.", "neb_electronic_states": "The barrier may be based on energies from two different electronic states.", "neb_end_point": "The last end point is at least 0.071 eV higher than another geometry on the same side of the energy maximum, so the barrier from this end point is underestimated.", "changed_spin": "The magnetic moment of an atom or the cell changed by 0.3 Bohr magnetons between two SCF runs.", "lost_moment": "An atom or the cell lost its initial magnetic moment."}, "run_times": ["a first look at one charge, with several r²SCAN relaxations side by side, in our DFT code (81 atoms): 460 s on 16 vCPUs (AMD EPYC).", "a stretch of the search, which is many r²SCAN relaxations and elastic bands, in our DFT code, 14 runs (81 to 321 atoms): 1,801 to 6,670 s each on 16 vCPUs (AMD EPYC).", "r²SCAN single point, in our DFT code, 12 runs (81 atoms): 7 to 23 s each on 16 vCPUs (AMD EPYC).", "r²SCAN single point, at the higher cutoff and on the finer mesh, in our DFT code, 13 runs (321 atoms): 100 to 267 s each on 16 vCPUs (AMD EPYC).", "relaxations in r²SCAN and then in HSE06, in our DFT code, 3 runs (81 atoms): 52 to 167 s each on 16 vCPUs (AMD EPYC).", "elastic bands in r²SCAN and then in HSE06, with their ends' relaxations, in our DFT code, 10 runs (81 atoms): 300 to 1,054 s each on 16 vCPUs (AMD EPYC).", "HSE06 single point, in our DFT code, 2 runs (81 atoms): 47 to 140 s each on 16 vCPUs (AMD EPYC).", "r²SCAN single points that test a closed shell against spin-polarised states, in our DFT code (321 atoms): 437 s on 16 vCPUs (AMD EPYC).", "r²SCAN and HSE06 single points that test a closed shell against spin-polarised states, in our DFT code, 2 runs (81 atoms): 326 to 401 s each on 16 vCPUs (AMD EPYC)."]}